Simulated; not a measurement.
{"formula": "Sr5Ag2Zn", "space_group": "I4/mcm", "property": "electric field gradients and quadrupole couplings", "method": {"name": "r²SCAN", "program": "dft", "known_error": "These runs use the DFT code's usual PAW data, as the ground state did."}, "notes": ["The gradients are for atoms at rest. Vzz is the tensor's principal value of largest size. A coupling is the size of eQVzz/h, for the isotope's tabulated quadrupole moment Q (Stone, IAEA, INDC(NDS)-0833, 2021). A site's number counts its element's sites in the structure's order.", "The gradients are those of the magnetic state, whose order, uneven filling of the orbitals or slight distortion can give a site a gradient or an asymmetry that the structure's symmetry forbids. Where it makes a site's atoms differ, the largest is given. An NQR line leaves out the hyperfine field of that order, which would split it."], "caution": "Some of these results are doubtful; see the notes after them.", "structure": {"cell": {"a": 8.498, "c": 15.936}, "sites": [["Sr", "4c", 0, 0, 0], ["Sr", "16l", 0.1706, 0.6706, 0.1437], ["Ag", "8h", 0.3807, 0.8807, 0], ["Zn", "4a", 0, 0, 0.25]], "relaxed_in": "r²SCAN", "starting_structure": "a calculated one from the Alexandria database"}, "values": {"sites": {"Sr1": {"Vzz_1e21_V_per_m2": 2.71, "asymmetry": 0.0, "isotope": "87Sr", "quadrupole_coupling_size_MHz": 20.0, "highest_NQR_line_MHz": 3.33}, "Sr2": {"Vzz_1e21_V_per_m2": -0.84, "asymmetry": 0.7, "isotope": "87Sr", "quadrupole_coupling_size_MHz": 6.23, "highest_NQR_line_MHz": 0.995}, "Ag": {"Vzz_1e21_V_per_m2": -4.58, "asymmetry": 0.27}, "Zn": {"Vzz_1e21_V_per_m2": -0.46, "asymmetry": 0.0, "Vzz_axis": "along c (towards a neighbouring Sr)", "isotope": "67Zn", "quadrupole_coupling_size_MHz": 1.36, "highest_NQR_line_MHz": 0.409}}}, "ground_state": {"method": "r²SCAN", "program": "dft", "energy_above_hull_meV_per_atom": null, "magnetic_order": "ferrimagnetic", "kind_of_order_is_decided_in_this_method": false}, "notes_on_the_results": {"notes": ["At Zn, a coarser mesh of k-points changes the gradient by 18%.", "At Sr1, Sr2 and Ag, a coarser mesh of k-points may change the gradient by up to a quarter, or by 0.04 × 10²¹ V/m² where it is small.", "The remaining notes are on the crystal's structure and ground state.", "The magnetic order is undecided, since a rougher run with opposed spins, which are slight within the atomic spheres, ended near or below parallel spins and wasn't followed up. DFT often gives a metal weak moments that the real one lacks, so this one's may not be real.", "We don't give the energy above the hull, which is in doubt."]}, "run_times": {"this_property": ["r²SCAN single point with electric field gradients (16 atoms, 392 k-points, spin-polarised): 1.8 min on 16 vCPUs (Intel Xeon).", "r²SCAN single point with electric field gradients on a coarser k-mesh as a check (16 atoms, 144 k-points, spin-polarised): 7.4 min on 4 vCPUs (Intel Xeon).", "Together these used 59 vCPU-minutes."]}}